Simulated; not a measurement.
{"formula": "YCu7O12", "space_group": "Im-3", "property": "magnetic ordering temperature, exchange couplings and magnons", "method": {"name": "r²SCAN linear response, with a classical Monte Carlo", "program": "The DFT code and UppASD 6.0.2", "known_error": "On insulators it came within a fifth of the measured ordering temperature for 10 of 16 in our first test, but within a quarter for only 3 of 11 in a second, where it gave 0.5 to 5 times the measured one."}, "notes": ["The spins are turned slightly, with all the electrons free to relax, and the energy is mapped on E = −Σ J e·e over pairs of unit vectors, so a positive J favours parallel spins.", "The magnons are from linear spin-wave theory without anisotropy.", "The response is on a k-mesh of 125 points, with 412 empty bands and a smearing of 0.05 eV.", "The Curie–Weiss temperature is much rougher than an ordering temperature, and can have the wrong sign where couplings compete.", "A coupling's neighbours are the number of such pairs that an atom of its first site has, on average.", "With the same couplings, quantum spins S would have mean-field and Curie–Weiss temperatures (S + 1)/S times as large as these classical ones.", "On Cu, r²SCAN's magnons are probably too high, as Sr₂CuO₂Cl₂'s are by over half.", "An element's sites are numbered as they come in the structure.", "The remaining notes are on the crystal's structure and ground state.", "r²SCAN can choose the wrong magnetic order, or give one to a crystal that really has none."], "caution": "The crystal's structure or ground state is in some doubt; see the notes after the results.", "structure": {"cell": {"a": 7.227}, "sites": [["Y", "2a", 0, 0, 0], ["Cu", "6b", 0, 0.5, 0.5], ["Cu", "8c", 0.25, 0.25, 0.25], ["O", "24g", 0, 0.1691, 0.3075]], "relaxed_in": "r²SCAN", "starting_structure": "a calculated one from the Materials Project"}, "values": {"neel_temperature_K": 501, "mean_field_temperature_K": 684, "curie_weiss_temperature_K": -691, "model_keeps_the_order": true, "magnon_bandwidth_meV": 357, "fastest_magnon_speed_km_per_s": 110, "mean_spins_with_what_they_induce_μB": {"Cu2": 1.14}, "chief_couplings": [{"pair": "Cu2–Cu2", "distance_Å": 3.61, "neighbours": 6, "spins": "opposed", "J_meV": -29.7}, {"pair": "Cu2–Cu2", "distance_Å": 5.11, "neighbours": 12, "spins": "parallel", "J_meV": -1.9}, {"pair": "Cu2–Cu2", "distance_Å": 7.23, "neighbours": 6, "spins": "parallel", "J_meV": 4.1}]}, "ground_state": {"method": "r²SCAN", "program": "dft", "energy_above_hull_meV_per_atom": 24, "magnetic_order": "antiferromagnetic"}, "notes_on_the_results": {"notes": ["In this calculation it is an insulator.", "All of one atom's couplings add up to: Cu2 +177 meV. In such a sum each counts as positive where it favours this order. The model fades them out between 7 and 14 Å, and each sum is of the faded ones, though the chief couplings are given whole. In the model, parallel spins lie 178 meV per spin above this order, with the structure held.", "In the model this order is stable against every small turn, so no spiral, canting or other order lies lower.", "The remaining notes are on the crystal's structure and ground state.", "Without a U, the gap in r²SCAN of a compound with moments on an open d shell can be several times too narrow."]}, "run_times": {"this_property": ["r²SCAN single point (40 atoms, 54 k-points, spin-polarised, light settings): 9 s on 16 vCPUs (AMD EPYC).", "r²SCAN single point with exchange couplings (40 atoms, 5×5×5 k-mesh, spin-polarised): 25 min on 16 vCPUs (AMD EPYC).", "UppASD, classical Heisenberg Monte Carlo temperature scan with the model's ground state and spin waves (8 spins and 1,000 couplings per cell, supercells of some thousands of spins): 23 s on 16 vCPUs (AMD EPYC).", "Together these used 6.9 vCPU-hours."]}}